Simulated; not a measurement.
{"formula": "Hf2S", "space_group": "P6_3/mmc", "property": "relaxed structure and formation energy", "method": {"name": "r²SCAN", "program": "dft", "known_error": "On compounds other than oxides and halides in our tests, it missed measured formation enthalpies by 0.06 eV per atom and volumes by 1.6% on average."}, "notes": ["A learned potential took the relaxation's first steps, and DFT finished it. No distortion of lower symmetry was looked for, except any that an order of spins or orbitals brings, so the crystal may be unstable against one.", "The values with spin–orbit coupling rest on a further run, with no atom moved. All the others leave it out.", "The hull is built from a list of measured and predicted phases of these elements, in the same method. Most of those were relaxed by a learned potential and then loosely by DFT, which in a few left the potential's cell as it was.", "In our tests the cohesive energies of 22 transition metals missed by 0.4 eV per atom on average, and a compound carries its elements' errors in proportion.", "The states at the Fermi level are averaged over about 0.1 eV.", "The formation energy is relative to hcp Hf and orthorhombic S₈."], "structure": {"cell": {"a": 3.381, "c": 11.739}, "sites": [["Hf", "4f", "1/3", "2/3", 0.1005], ["S", "2b", 0, 0, 0.25]], "relaxed_in": "r²SCAN", "before_relaxation": {"source": "a calculated one from the Materials Project", "space_group": "P6_3/mmc", "cell": {"a": 3.374, "c": 11.717}, "sites": [["Hf", "4f", "1/3", "2/3", 0.1002], ["S", "2b", 0, 0, 0.25]]}}, "values": {"formation_energy_eV_per_atom": -1.17, "energy_above_hull_meV_per_atom": 0, "cohesive_energy_eV_per_atom": 6.4, "band_gap_eV": 0.0, "states_at_fermi_level_per_eV_per_atom": 0.37, "unenhanced_sommerfeld_coefficient_mJ_per_K2_per_mol_of_atoms": 0.87, "density_g_per_cm3": 11.11, "volume_Å3_per_atom": 19.37, "magnetic_order": "none", "formation_energy_with_spin_orbit_eV_per_atom": -1.17, "band_gap_with_spin_orbit_eV": 0.0, "states_at_fermi_level_with_spin_orbit_per_eV_per_atom": 0.41, "dimensions_of_bonding": 3, "is_polar": false, "nearest_neighbours_Å": {"Hf–S": 2.63}, "neighbours": {"Hf": "3 S at 2.63 Å and 10 Hf (3 at 3.06, 6 at 3.38 and 1 at 3.51 Å)", "S": "6 Hf at 2.63 Å [SHf₆ trigonal prism]"}, "lowest_mixture_of_other_formulas": [{"formula": "HfS", "space_group": "P-6m2", "share_of_atoms": 0.667, "formation_energy_eV_per_atom": -1.689, "structure_is_from": "the Materials Project"}, {"formula": "Hf", "share_of_atoms": 0.333}], "energy_above_that_mixture_meV_per_atom": -44}, "measured": ["Measured: density 11 g/cm³ (x-ray)."], "notes_on_the_results": {"notes": ["Learned potentials relaxed some other structures of this formula and put them higher, and DFT didn't calculate them. The nearest is in space group Pnnm, and is estimated to lie about 95 meV per atom higher.", "The relaxed crystal is itself among the listed phases, one from the Materials Project, and the Materials Project or the COD lists a sample in its space group.", "No lower state came from starting with parallel spins."]}, "run_times": {"relaxation_and_ground_state": ["r²SCAN single point, 5 runs (6 atoms): from 9 s (98 k-points, spin-polarised) to 18 s (363 k-points, spin-polarised, light settings) on 4 vCPUs, summing to 64 s.", "r²SCAN relaxation (6 atoms, 484 k-points, 5 steps): 25 s on 4 vCPUs (AMD EPYC).", "r²SCAN relaxation (6 atoms, 1,125 k-points, 6 steps): 35 s on 16 vCPUs (Intel Xeon).", "r²SCAN single point with band energies (6 atoms, 576 k-points, bands at 180 k-points): 17 s on 4 vCPUs (AMD EPYC).", "r²SCAN single point with density of states (6 atoms, 243 k-points, 1,944-point k-mesh for the density of states): 8 s on 4 vCPUs (AMD EPYC).", "r²SCAN+SOC single point with density of states (6 atoms, 243 k-points, 1,944-point k-mesh for the density of states): 31 s on 16 vCPUs (AMD EPYC).", "Together these used 25 vCPU-minutes."]}}